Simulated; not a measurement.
{"formula": "CuFe2InSe4", "space_group": "I-42m", "property": "surface energy and band edges", "of": {"face": "(1 1 0)", "terminations": ["Se, with 2 Fe at 0.13 Å beneath it as cut", "CuInSe2, with Se at 1.88 Å beneath it as cut"]}, "method": {"name": "r²SCAN on a slab, with HSE06 for the band edges that are marked so", "program": "dft", "known_error": "Magnets with a gap are untested, and on ten faces of other crystals ionisation energies were on average 0.8 eV too low in r²SCAN and 0.4 eV off in HSE06, and up to 1.7 and 1.1 too low."}, "notes": ["The slab was started in the crystal's magnetic order, and no other was tried at the face.", "The moments are sizes, for each element's outermost atoms, however deep those lie. Each is within a sphere whose radius is about 0.4 of its atom's shortest bond, so a change in that bond at the face changes the value by that alone.", "The cut breaks 4.3 Fe–Se (2.45 Å), 2.1 Cu–Se (2.41 Å) and 2.1 In–Se (2.61 Å) bonds per nm², for the two new faces together.", "The slab's two sides differ, so its energy and stress are their means, and any pair of numbers is in the order of the terminations.", "The slab's atoms weren't shaken in DFT, so any distortion that orders the orbitals at the face may have been missed. In our tests with a U on six faces whose ions have a choice of orbitals, shaking lowered two surface energies, by 12 and 23%.", "The slab is bare and stoichiometric. A learned potential (PET-OMat) chose its cut and starting positions, from which r²SCAN relaxed it, with its middle held. A reconstruction may have been missed.", "The remaining notes are on the crystal's structure and ground state.", "r²SCAN's large moments can open a gap in a chalcogenide or pnictide of Fe, Co or Ni that is really a metal, as FeSe is, though a real gap may also be over twice as wide.", "r²SCAN can choose the wrong magnetic order, or give one to a crystal that really has none."], "values": {"mean_surface_energy_J_per_m2": 0.4, "ionisation_energy_eV": [5.05, 4.73], "electron_affinity_eV": [4.85, 4.53], "ionisation_energy_hse06_eV": [6.04, 5.68], "electron_affinity_hse06_eV": [4.37, 4.01], "mean_tensile_surface_stress_averaged_over_directions_N_per_m": 0.3, "outer_atoms_move_out_from_slab_middle_A": [{"Se": 0.08}, {"In": -0.48, "Se": 0.12, "Cu": -0.62}], "moment_within_spheres_of_topmost_atoms_μB": [{"Fe": 3.24}, {"Fe": 3.26}], "their_moment_within_spheres_in_the_crystal_μB": [{"Fe": 3.27}, {"Fe": 3.27}]}, "structure": {"cell": {"a": 5.681, "c": 11.637}, "sites": [["Cu", "2a", 0, 0, 0], ["Fe", "4d", 0, 0.5, 0.25], ["In", "2b", 0, 0, 0.5], ["Se", "8i", 0.2344, 0.2344, 0.1293]], "relaxed_in": "r²SCAN", "starting_structure": "a calculated one from the Materials Project", "slab": {"atoms": 40, "thickness_A": 20.1, "surface_cell": {"a": 7.07, "b": 7.07, "gamma": 110.8}}}, "ground_state": {"method": "r²SCAN", "program": "dft", "energy_above_hull_meV_per_atom": 55, "magnetic_order": "antiferromagnetic"}, "run_times": {"this_property": ["The learned potential PET-OMat, first guess at the structure, which DFT may not use (8 atoms): 12 s on 4 vCPUs (Intel Xeon).", "The learned potential PET-OMat, screening and relaxations of candidate slabs, 3 runs (at most 96 atoms): from 96 s (1 face) to 6.2 min (13 faces) on 16 vCPUs (AMD EPYC), summing to 9.4 min.", "r²SCAN single point, 8 runs (spin-polarised, cell with vacuum): from 33 s (24 atoms, 9 k-points) to 4.2 min (48 atoms, 16 k-points) on 16 vCPUs (AMD EPYC), summing to 16 min.", "r²SCAN single point, 2 runs (spin-polarised): 76 s (8 atoms, 150 k-points) and 83 s (24 atoms, 9 k-points, cell with vacuum) on 4 vCPUs (AMD EPYC).", "r²SCAN single point, 3 runs (spin-polarised): from 44 s (8 atoms, 144 k-points) to 2.1 min (24 atoms, 16 k-points, cell with vacuum) on 4 vCPUs, summing to 4.5 min.", "r²SCAN single point (32 atoms, 16 k-points, spin-polarised, cell with vacuum): 1.7 min on 16 vCPUs (Intel Xeon).", "r²SCAN relaxation in a fixed cell (32 atoms, 12 k-points, spin-polarised, cell with vacuum, 9 steps): 12 s on one H100 GPU.", "r²SCAN relaxation in a fixed cell (24 atoms, 16 k-points, spin-polarised, cell with vacuum, 7 steps): 1.9 min on 16 vCPUs (AMD EPYC).", "r²SCAN relaxation in a fixed cell, 4 runs (spin-polarised, cell with vacuum): from 90 s (32 atoms, 16 k-points, 4 steps) to 4.2 min (48 atoms, 12 k-points, 6 steps) on 16 vCPUs (AMD EPYC), summing to 10 min.", "r²SCAN single point with band energies, 3 runs (spin-polarised, cell with vacuum): from 2.3 min (32 atoms, 25 k-points, bands at 38 k-points) to 5.1 min (48 atoms, 16 k-points, bands at 20 k-points) on 16 vCPUs (AMD EPYC), summing to 10 min.", "r²SCAN single point with band energies, 2 runs (8 atoms, bands at 1 k-point, spin-polarised): 15 s (75 k-points) and 21 s (5×5×5 k-mesh) on 4 vCPUs (AMD EPYC).", "HSE06 single point with band energies (8 atoms, 75 k-points, bands at 1 k-point, spin-polarised): 60 s on 16 vCPUs (AMD EPYC).", "HSE06 single point, 3 runs (spin-polarised, cell with vacuum): from 3.8 min (24 atoms, 9 k-points) to 5.3 min (32 atoms, 6 k-points) on 16 vCPUs (AMD EPYC), summing to 14 min.", "Together these used 17 vCPU-hours and 12 s of an H100.", "These runs were for 3 cuts of its faces together."]}}